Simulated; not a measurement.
{"material": "I4/mmm In(110) on Pbcn AlTaO₄(010)", "family": "metals on semiconductors and insulators", "design": {"substrate": "AlTaO4", "film": "In", "fit": 1}, "method": "One abrupt interface between two stoichiometric slabs in vacuum, at 0 K, with the film strained to the substrate. Indices are on the axes of each space group's standard setting. Each crystal was relaxed beforehand in r²SCAN+rVV10 in VASP. The learned potential PET-MAD ranked its faces and endings, and with D3 chose the arrangement, and but for magnetic metals and some other magnets set the film's thinning and inner displacements and each slab's far face, which DFT holds as they are. r²SCAN+rVV10 in our DFT code (PAW, 480 eV, dipole correction) relaxed up to 6 Å on each side of the interface, and the same atoms of each slab alone, for up to three pairs of endings. The values are those of the pair with the highest work of separation less the cost of its two cuts, which is the potential's less what the bare slabs gain in DFT. Band edges are those of the unstrained bulk crystals in HSE06, plus any spin–orbit shift from r²SCAN in VASP, lined up by the atoms' potentials in each slab's middle, and followed to the interface along any field there.", "check_against_measurements": {"summary": "The barriers were compared with published measurements on 249 pairs, whatever face was measured and with a pair's two barriers related by its measured gap, and were 0.45 eV off for electrons and 0.53 for holes (root mean square), with the largest misses on wide gaps. Their differences between two substrates under one metal beat predicting none, though for electrons only narrowly without the gaps of over 5 eV, but those between two metals on one substrate didn't: they were 0.44 eV off against 0.38, though 70% of those measured at 0.2 eV or more had the right sign. The works were compared with those of 62 pairs, mostly from liquid drops on ceramics or glass and then raised by 28% (the median by which the solid metals' calculated surface energies exceed their liquids' measured surface tensions), and were 0.76 J/m² too high on average, most of all on nitrides, SiC and diamond, and their differences were worse than predicting none (1.04 against 0.54 J/m²). The dipole is unchecked. Where two metals' barriers were calculated to differ by 0.65 eV or more, the measured difference was typically a third of that, so a ranking of metals is the calculation's, and may not hold in real contacts. The 25 electron barriers that were calculated at 0.6 eV or less, with 1.5 eV or more for holes, were 0.5 eV too low on average. About a fifth of the library was added after this comparison: most of its magnets, ordered alloys and semimetals, every crystal of over 24 atoms, and those with Pr, Nd or a noble gas. Eleven electron barriers with those metals, seven of them Cr's, were then 0.77 eV off, or 0.43 without Cr on BN, which was 2.2 eV too low. Three more were stopped unfinished.", "properties": {"electron barrier": {"bar": "missed, with an error in a change of substrate of 0.63 eV, against a bar of 0.40 and 1.31 for predicting no change", "least_change_taken_as_resolved": "0.65 eV"}, "hole barrier": {"bar": "missed, with an error in a change of substrate of 0.80 eV, against a bar of 0.40 and 1.71 for predicting no change", "least_change_taken_as_resolved": "0.8 eV"}}, "failed": {"a barrier's change between two metals on one substrate": "an error of 0.44 eV, against a bar of 0.40 and 0.38 for predicting no change", "work of separation": "an error in a change of 1.04 J/m², against a bar of 0.45 and 0.54 for predicting no change"}}, "warnings": ["Nothing tests how far the two crystals would react in time, or whether this interface could be grown. Other faces, endings or oxygen contents can give very different values."], "caution": "Some of these results are doubtful; see the notes after them.", "substrate": {"formula": "AlTaO4", "space_group": "Pbcn", "face": "(010)", "cells_in_the_ending": 1, "outer_planes_before_relaxing": "AlO₂, TaO₂ at 1.4 Å, TaO₂ at 2.9 Å", "on_the_relaxed_bare_face": "each element's outermost atom lies at a depth of 0.0 Å for O, 0.4 Å for Al and 1.2 Å for Ta", "hse06_gap_eV": 4.98, "r2scan_rvv10_gap_without_spin_orbit_coupling_eV": 3.94, "spin_orbit_coupling_included": true, "bare_ionisation_energy_eV": 7.74, "bare_electron_affinity_eV": 2.75}, "film": {"formula": "In", "space_group": "I4/mmm", "face": "(110)", "cells_in_the_ending": 1, "outer_planes_before_relaxing": "In, In at 2.3 Å", "note": "The lattice lengths are the unstrained crystal's, and the bare levels the strained film's.", "bare_work_function_eV": 4.07}, "fit": "2 cells of In(110) on 1 of AlTaO₄(010), with [1-10] along [100], in 21.2 Å² and 58 atoms; the film is strained by +0.6% and −4.6% in the plane and +4.5% along its normal", "values": {"electron_barrier_eV": 1.17, "hole_barrier_eV": 3.81, "work_of_separation_J_per_m2": 0.56, "shortest_distance_across_A": 2.58, "interface_dipole_eV": 0.14}, "standard_errors": {}, "definitions": {"electron_barrier_eV": "The substrate's conduction edge less the Fermi level.", "hole_barrier_eV": "The Fermi level less the substrate's valence edge.", "work_of_separation_J_per_m2": "The energy to part the interface into two relaxed slabs, with the film still strained.", "shortest_distance_across_A": "The shortest distance between an atom of the substrate and one of the film.", "interface_dipole_eV": "How far joining raises the film's levels against the substrate's, from where a common vacuum level puts them."}, "search": ["the learned potential PET-MAD, with D3's dispersion, relaxed 32 placings, and has a work of separation of 0.66 J/m² for this one", "AlTaO₄ ends, before relaxing and in one cell of its face, in AlO₂, TaO₂ at 1.4 Å, TaO₂ at 2.9 Å"], "other_endings": [], "bonding": "shortest distance across 2.58 Å (In–O, the film's atom first); contacts within 1.17 times their covalent radii and 0.7 Å of both atoms' shortest: In–Al 4.7 per nm² at 2.93 Å", "structure": {"cell_A": [[4.462, 0.0, 0.0], [0.0, 4.749, 0.0], [0.0, 0.0, 48.0]], "symbols": "O O Al Ta O O O O Ta Al O O O O Al Ta O O O O Ta Al O O O O Al Ta O O O O Ta Al O O O O Al Ta O O O O Ta Al O O In In In In In In In In In In", "substrate_atoms": 48, "positions_from_the_learned_potential_A": [[1.18, 4.62, 7.29], [3.28, 2.5, 7.29], [0.0, 1.19, 7.65], [2.23, 3.56, 8.48], [0.96, 2.09, 8.83], [3.5, 0.29, 8.84], [1.24, 4.4, 10.21], [3.22, 2.72, 10.21], [4.46, 1.19, 10.51], [2.23, 3.56, 11.58], [1.19, 2.02, 11.72], [3.27, 0.36, 11.72], [3.27, 2.74, 13.0], [1.19, 4.39, 13.0], [2.23, 1.19, 13.09], [0.0, 3.56, 14.25], [3.24, 0.39, 14.46], [1.22, 1.99, 14.46], [3.45, 2.76, 15.88], [1.01, 4.36, 15.88], [2.23, 1.19, 16.09], [0.0, 3.56, 17.25], [3.42, 0.36, 17.34], [1.04, 2.01, 17.34], [1.04, 4.39, 18.63], [3.42, 2.74, 18.63], [0.0, 1.19, 18.72], [2.23, 3.56, 19.88], [1.01, 1.99, 20.09], [3.45, 0.39, 20.09], [1.22, 4.36, 21.51], [3.24, 2.76, 21.51], [0.0, 1.19, 21.72], [2.23, 3.56, 22.88], [1.19, 2.01, 22.97], [3.27, 0.36, 22.97], [3.27, 2.74, 24.28], [1.19, 4.38, 24.28], [2.23, 1.19, 24.33], [0.0, 3.56, 25.5], [3.23, 0.37, 25.74], [1.24, 2.01, 25.74], [3.52, 2.7, 27.18], [0.95, 4.43, 27.18], [2.23, 1.19, 27.36], [0.01, 3.57, 28.47], [3.24, 0.2, 28.66], [1.23, 2.18, 28.66], [2.35, 1.32, 40.71], [0.12, 1.31, 38.29], [2.35, 1.32, 35.9], [0.12, 1.31, 33.48], [2.32, 1.31, 30.67], [0.12, 3.69, 40.71], [2.35, 3.69, 38.29], [0.12, 3.69, 35.9], [2.34, 3.69, 33.55], [0.09, 3.68, 31.39]], "relaxed_positions_A": [[1.18, 4.62, 7.29], [3.28, 2.5, 7.29], [0.0, 1.19, 7.65], [2.23, 3.56, 8.48], [0.96, 2.09, 8.83], [3.5, 0.29, 8.84], [1.24, 4.4, 10.21], [3.22, 2.72, 10.21], [4.46, 1.19, 10.51], [2.23, 3.56, 11.58], [1.19, 2.02, 11.72], [3.27, 0.36, 11.72], [3.27, 2.74, 13.0], [1.19, 4.39, 13.0], [2.23, 1.19, 13.09], [0.0, 3.56, 14.25], [3.24, 0.39, 14.46], [1.22, 1.99, 14.46], [3.45, 2.76, 15.88], [1.01, 4.36, 15.88], [2.23, 1.19, 16.09], [0.0, 3.56, 17.25], [3.42, 0.36, 17.34], [1.04, 2.01, 17.34], [1.04, 4.39, 18.63], [3.42, 2.74, 18.63], [0.0, 1.19, 18.72], [2.23, 3.56, 19.88], [1.01, 1.99, 20.09], [3.45, 0.39, 20.09], [1.22, 4.36, 21.51], [3.24, 2.76, 21.51], [0.0, 1.19, 21.72], [2.23, 3.56, 22.88], [1.19, 2.01, 22.97], [3.27, 0.36, 22.97], [3.28, 2.74, 24.26], [1.19, 4.39, 24.26], [2.23, 1.19, 24.36], [0.0, 3.56, 25.5], [3.23, 0.37, 25.72], [1.23, 2.01, 25.72], [3.53, 2.7, 27.17], [0.94, 4.43, 27.17], [2.23, 1.19, 27.38], [0.01, 3.57, 28.47], [3.24, 0.2, 28.64], [1.23, 2.18, 28.64], [2.34, 1.29, 40.69], [0.1, 1.28, 38.27], [2.34, 1.29, 35.88], [0.1, 1.28, 33.52], [2.3, 1.25, 30.8], [0.1, 3.66, 40.69], [2.33, 3.65, 38.27], [0.1, 3.66, 35.88], [2.33, 3.66, 33.57], [0.08, 3.64, 31.39]], "largest_force_eV_per_A": 0.019}, "notes_on_the_results": {"known_limit": "Against measurements of liquid metals on crystals with a gap, this method's works of separation did worse than predicting no change. They are those of ideal, clean faces, and can be many times the measured ones, above all on diamond, SiC and nitrides. ", "warnings": ["The calculated cell of In differs in shape from its measured one by over 5%, so the fit and the strains may not be the real crystal's."]}, "run_times": ["structure search with the learned potential PET-MAD and D3 (58 atoms): 120 s on 16 vCPUs (AMD EPYC).", "r²SCAN+rVV10 potentials and edges of a bulk crystal in our DFT code (24 atoms): 7 s on 16 vCPUs (AMD EPYC).", "HSE06 band edges of a bulk crystal in our DFT code (24 atoms): 12 s on 60 vCPUs (AMD EPYC).", "r²SCAN+rVV10 relaxation of a slab in our DFT code, 3 runs (10 to 58 atoms): 14 to 535 s each on 16 vCPUs (AMD EPYC, Intel Xeon).", "r²SCAN+rVV10 single point of a slab in our DFT code, 3 runs (10 to 58 atoms): 8 to 202 s each on 16 vCPUs (AMD EPYC, Intel Xeon)."]}